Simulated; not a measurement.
{"formula": "LiNpCl5", "space_group": "C2/c", "property": "magnetic ordering temperature, exchange couplings and magnons", "method": {"name": "r²SCAN+U (U = 1 eV on Np) fit to collinear orders' energies, with a classical Monte Carlo", "program": "The DFT code and UppASD 6.0.2", "known_error": "Our tests had too few crystals with such spins to give its error."}, "notes": ["These values belong to the calculated collinear order, which may well not be the real one, and another order would have others.", "The couplings are from the energies of collinear orders, with the relaxed crystal held. 12 runs were made, in cells of up to 28 atoms. The k-meshes have 16 to 30 points.", "The Curie–Weiss temperature is much rougher than an ordering temperature, and can have the wrong sign where couplings compete.", "With the same couplings, quantum spins S would have mean-field and Curie–Weiss temperatures (S + 1)/S times as large as these classical ones.", "With a U the couplings and magnons may still be too strong. Classical spins order too low, which can hide that in the temperature.", "The remaining notes are on the crystal's structure and ground state.", "The ground state's moments on neptunium are the spins alone, without the orbital moments that spin–orbit coupling brings. The real moments on neptunium, and their order, may be quite different, or they may vanish.", "r²SCAN+U can choose the wrong magnetic order, or give one to a crystal that really has none."], "caution": "Some of these results are doubtful; see the notes after them.", "structure": {"cell": {"a": 10.262, "b": 9.534, "c": 10.038, "beta": 118.67}, "sites": [["Li", "4e", 0, 0.1393, 0.25], ["Np", "4c", 0.25, 0.25, 0], ["Cl", "4e", 0, 0.6671, 0.25], ["Cl", "8f", 0.1227, 0.2987, 0.163], ["Cl", "8f", 0.1655, -0.0088, 0.9657]], "relaxed_in": "r²SCAN+U (U = 1 eV on Np)", "starting_structure": "a calculated one from the Alexandria database"}, "values": {"curie_temperature_K": null}, "ground_state": {"method": "r²SCAN+U", "program": "dft", "energy_above_hull_meV_per_atom": 20, "magnetic_order": "ferromagnetic", "kind_of_order_is_decided_in_this_method": false}, "notes_on_the_results": {"notes": ["Because of the f moments of Np, none of the figures below is given as a value.", "They are fitted to E = −Σ J e·e over pairs of unit vectors, so a positive J favours parallel spins. There are 5 couplings, out to 8.7 Å, which take in those of longer bonds. The fit misses the energies by 0.00 meV per spin, where those energies span 0.56 meV per spin. The spins are Np 3.0 μB, by the orders' net moments. Spin–orbit coupling is left out, and the functional describes the f moments of Np badly, so what follows may be far from the truth. One of the orders lies 0.19 meV per spin below the calculated order.", "The chief couplings in meV, each with the first atom's number of such neighbours: Np–Np +0.19 (2 at 5.18 Å), −0.01 (4 at 6.92 Å), +0.02 (2 at 7.00 Å), −0.01 (2 at 7.00 Å), −0.09 (2 at 8.73 Å).", "All of one atom's couplings add up to: Np +0.18 meV.", "Cooled in UppASD, the model ends in a spiral or canted state, 0.19 meV per spin below this order. That gain is 67.6% of the cooled state's energy. In that state the Np–Np pairs at 7.00 Å that are parallel in this order have a mean cosine of 0.00, and the Np–Np pairs at 8.73 Å that are parallel in this order have a mean cosine of −1.00.", "In a classical Monte Carlo (UppASD) the cooled state orders at 0.93 K, against 2.2 K in mean field. That state isn't the collinear order that was calculated. In one direction its order has next to no stiffness, since its layers or chains are hardly coupled or since couplings cancel, and a lone layer or chain of such spins never quite orders. So the Monte Carlo's figure is only an estimate: the temperature at which the order spreads across the finite sample that was simulated, or across one of its layers. Whether and where the real crystal orders would depend on its anisotropy and on quantum fluctuations, which are left out. The Curie–Weiss temperature is +0.70 K for these classical spins.", "The remaining notes are on the crystal's structure and ground state.", "The magnetic order is undecided, since the lowest states are too close to rank with confidence.", "The gap depends on the order: in r²SCAN+U and on the same k-points, another state, with opposed spins and no net moment, has a gap that is 0.10 eV wider."]}, "run_times": {"this_property": ["r²SCAN+U single point, 11 runs (spin-polarised): from 34 s (14 atoms, 30 k-points) to 2.0 min (28 atoms, 18 k-points) on 16 vCPUs (Intel Xeon), summing to 12 min.", "r²SCAN+U single point (14 atoms, 30 k-points, spin-polarised): 95 s on 4 vCPUs (Intel Xeon).", "UppASD, classical Heisenberg Monte Carlo temperature scan with the model's ground state (2 spins and 12 couplings per cell, supercells of some thousands of spins): 31 s on 16 vCPUs (Intel Xeon).", "Together these used 3.4 vCPU-hours."]}}